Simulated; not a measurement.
{"material": "amorphous B₀.₈Hf₀.₂O₁.₃₇N₀.₁₅ on monolayer WSe₂", "family": "amorphous insulators on monolayer channels", "design": {"channel": "WSe2", "host": "B", "guest": "Hf", "share": 0.2, "nitrogen": 0.1}, "what": "one cell of amorphous B₀.₈Hf₀.₂O₁.₃₇N₀.₁₅", "formula": "Hf10B40N8O68", "method": "Quenched from the melt with the learned potential PET-MAD, which also gave the vibrations, and relaxed with its cell in r²SCAN (our DFT code). The gap with vibrations is from one snapshot, so its difference from the gap at rest is noisy. A gap is at Γ. It passes over one filled level for every 20 anions, and up to as many empty ones that are spread over fewer than ten atoms. The optical permittivity is from r²SCAN in VASP.", "check_against_measurements": {"summary": "This method failed its check, against 20 barriers for holes by photoemission on MoS₂ and WS₂ of one or more layers. A change of insulator was 1.31 eV off (root mean square), where 0.5 was allowed and predicting no change gives 1.28. The values were 1.0 eV off, and the worst, one each of TiO₂ and ZnO, 2.5 eV. Three changes of channel on silica were 0.95 eV off, against 0.57. Six conduction edges by internal photoemission were from 0.4 eV too low to 1.4 eV too high. These figures are from before hydrogen was tethered to the anions in the melt. The channel's gap, which the barrier for electrons subtracts, is unchecked, as are the density, the permittivity and the bonds.", "properties": {}}, "caveats": ["By our own rule, a cell is partly crystallised if its cations' strongest Bragg peak is over half a perfect crystal's. Glassy ones have 0.15 to 0.4 of it, and some lie between.", "The hybrid's gaps of these glasses can miss those of real films by about 2 eV either way. Silica's is 9.9 eV against a measured 8.9 (Afanas'ev and Stesmans, 2000)."], "quench_ps": 14.1, "partly_crystallised": false, "density_g_cm3": 3.509, "optical_permittivity_zz": 2.645, "gap_ev": {"r2scan": 4.825, "hse06": 6.01, "dielectric_dependent_pbe0": 8.295, "dielectric_dependent_pbe0_with_vibrations": 8.007}, "cations": {"B": {"anions_around": 3.025, "median_bond_angstrom": 1.376}, "Hf": {"anions_around": 5.9, "median_bond_angstrom": 2.087}}, "largest_force_left_ev_angstrom": 0.057, "structure_from_learned_potential": {"lattice_angstrom": [[11.798, 0.0, 0.0], [0.0, 11.798, 0.0], [0.0, 0.0, 11.798]], "sites_fractional": [["O", 0.8111, 0.1558, 0.4123], ["Hf", 0.295, 0.4923, 0.7194], ["O", 0.5637, 0.1674, 0.2455], ["B", 0.9024, 0.2205, 0.3822], ["O", 0.0501, 0.7018, 0.2314], ["O", 0.2318, 0.797, 0.6734], ["O", 0.737, 0.8829, 0.132], ["O", 0.8713, 0.2213, 0.6474], ["B", 0.2114, 0.3533, 0.935], ["B", 0.7944, 0.812, 0.7506], ["O", 0.1503, 0.2546, 0.945], ["O", 0.4832, 0.0062, 0.6293], ["N", 0.4974, 0.8807, 0.1792], ["O", 0.4834, 0.1268, 0.4677], ["Hf", 0.703, 0.9177, 0.9726], ["O", 0.2151, 0.4237, 0.028], ["B", 0.429, 0.8227, 0.4235], ["N", 0.6715, 0.0901, 0.9795], ["B", 0.4258, 0.979, 0.7296], ["B", 0.5333, 0.0837, 0.5636], ["B", 0.4491, 0.1681, 0.2416], ["B", 0.2722, 0.8401, 0.5743], ["Hf", 0.8974, 0.9614, 0.1866], ["B", 0.9236, 0.6599, 0.7008], ["B", 0.9949, 0.4623, 0.6373], ["B", 0.7543, 0.1517, 0.0473], ["O", 0.3295, 0.5141, 0.5382], ["B", 0.0945, 0.6267, 0.3059], ["Hf", 0.5344, 0.7361, 0.8058], ["B", 0.8673, 0.2987, 0.729], ["O", 0.0226, 0.5611, 0.3658], ["O", 0.5932, 0.2188, 0.8288], ["O", 0.9924, 0.4016, 0.53], ["N", 0.4018, 0.9235, 0.3674], ["B", 0.2596, 0.105, 0.6945], ["O", 0.5935, 0.6094, 0.9014], ["O", 0.5926, 0.7025, 0.6518], ["O", 0.0119, 0.0508, 0.2641], ["O", 0.1828, 0.7647, 0.0934], ["B", 0.4709, 0.8461, 0.0642], ["Hf", 0.3085, 0.0629, 0.4477], ["O", 0.5199, 0.7513, 0.4087], ["O", 0.4893, 0.4082, 0.197], ["O", 0.9128, 0.3914, 0.942], ["B", 0.2726, 0.7042, 0.7317], ["B", 0.2899, 0.4541, 0.4472], ["B", 0.4292, 0.9518, 0.2534], ["B", 0.0683, 0.1131, 0.3422], ["O", 0.0405, 0.5236, 0.8643], ["B", 0.5026, 0.4532, 0.0914], ["O", 0.9538, 0.3871, 0.741], ["O", 0.1823, 0.105, 0.3543], ["O", 0.6456, 0.1184, 0.5725], ["O", 0.7809, 0.2652, 0.024], ["O", 0.1501, 0.1178, 0.7349], ["O", 0.8248, 0.5385, 0.2056], ["O", 0.4557, 0.4316, 0.7093], ["O", 0.191, 0.39, 0.4556], ["O", 0.1264, 0.4613, 0.6385], ["B", 0.6433, 0.5775, 0.9986], ["O", 0.817, 0.0991, 0.1269], ["B", 0.1094, 0.4112, 0.5313], ["B", 0.9098, 0.9622, 0.8385], ["B", 0.1799, 0.1513, 0.9876], ["O", 0.8634, 0.9106, 0.74], ["O", 0.4598, 0.8882, 0.7866], ["O", 0.2583, 0.3795, 0.8351], ["O", 0.3327, 0.0411, 0.7609], ["B", 0.6542, 0.4362, 0.4706], ["O", 0.387, 0.2607, 0.2833], ["O", 0.7323, 0.634, 0.0493], ["O", 0.8866, 0.3184, 0.3234], ["O", 0.4113, 0.4676, 0.0205], ["O", 0.7037, 0.8169, 0.8208], ["O", 0.0102, 0.187, 0.4104], ["B", 0.7495, 0.6154, 0.1658], ["O", 0.0066, 0.6972, 0.773], ["N", 0.3866, 0.6586, 0.7156], ["O", 0.6404, 0.3547, 0.683], ["B", 0.408, 0.3744, 0.2722], ["B", 0.2903, 0.0551, 0.1407], ["O", 0.8733, 0.9346, 0.9409], ["O", 0.5662, 0.4788, 0.5467], ["B", 0.0793, 0.7759, 0.1468], ["O", 0.2503, 0.1453, 0.0793], ["O", 0.2923, 0.5534, 0.1561], ["N", 0.3445, 0.4599, 0.3353], ["O", 0.2409, 0.9507, 0.1295], ["Hf", 0.8773, 0.4795, 0.3502], ["B", 0.5488, 0.4173, 0.6504], ["B", 0.7748, 0.9443, 0.4163], ["O", 0.9794, 0.0488, 0.8041], ["B", 0.2618, 0.8468, 0.0835], ["B", 0.0926, 0.0757, 0.8244], ["B", 0.8215, 0.3178, 0.9323], ["B", 0.9685, 0.438, 0.8541], ["O", 0.6646, 0.9761, 0.3832], ["O", 0.6084, 0.483, 0.06], ["N", 0.7823, 0.3002, 0.8162], ["Hf", 0.7958, 0.0679, 0.6424], ["B", 0.2834, 0.5445, 0.2701], ["O", 0.7012, 0.054, 0.7832], ["O", 0.8296, 0.8876, 0.3302], ["B", 0.3056, 0.4814, 0.0667], ["O", 0.7438, 0.5023, 0.4514], ["N", 0.2034, 0.6275, 0.7947], ["O", 0.688, 0.6794, 0.2407], ["O", 0.5538, 0.8272, 0.9836], ["O", 0.2883, 0.1498, 0.5936], ["B", 0.0863, 0.6198, 0.811], ["Hf", 0.6431, 0.1704, 0.3924], ["O", 0.8126, 0.9526, 0.5237], ["O", 0.2105, 0.6153, 0.3272], ["O", 0.8251, 0.7192, 0.6909], ["B", 0.665, 0.2924, 0.7774], ["O", 0.6346, 0.333, 0.4264], ["O", 0.3619, 0.781, 0.517], ["B", 0.6531, 0.1229, 0.8645], ["Hf", 0.6416, 0.8346, 0.2693], ["Hf", 0.4749, 0.6421, 0.5598], ["O", 0.3623, 0.8225, 0.0297], ["N", 0.3854, 0.0659, 0.2164], ["O", 0.2343, 0.9362, 0.5314], ["O", 0.0028, 0.8545, 0.1169], ["O", 0.9345, 0.5625, 0.6397], ["O", 0.1359, 0.0591, 0.9316]]}, "structure_after_r2scan": {"lattice_angstrom": [[11.728, -0.022, -0.045], [-0.022, 11.989, -0.192], [-0.045, -0.192, 11.507]], "sites_fractional": [["O", 0.8129, 0.161, 0.3665], ["Hf", 0.2996, 0.4856, 0.7159], ["O", 0.5592, 0.1686, 0.2568], ["B", 0.8993, 0.2314, 0.3359], ["O", 0.0598, 0.7172, 0.2501], ["O", 0.229, 0.7848, 0.6695], ["O", 0.7317, 0.8835, 0.1357], ["O", 0.885, 0.2161, 0.6342], ["B", 0.2094, 0.3511, 0.9329], ["B", 0.7922, 0.8013, 0.7496], ["O", 0.1541, 0.2515, 0.9457], ["O", 0.4941, 0.0461, 0.6737], ["N", 0.491, 0.8865, 0.1762], ["O", 0.4852, 0.1294, 0.4871], ["Hf", 0.7027, 0.9213, 0.9734], ["O", 0.2137, 0.4237, 0.0281], ["B", 0.4273, 0.8221, 0.4221], ["N", 0.6839, 0.093, 0.9995], ["B", 0.4168, 0.9903, 0.741], ["B", 0.5403, 0.1014, 0.5876], ["B", 0.4442, 0.1704, 0.2479], ["B", 0.2769, 0.8368, 0.5789], ["Hf", 0.8932, 0.9455, 0.2046], ["B", 0.9255, 0.6514, 0.6993], ["B", 0.999, 0.4577, 0.6278], ["B", 0.781, 0.1436, 0.0584], ["O", 0.3385, 0.5002, 0.5315], ["B", 0.1008, 0.6354, 0.3173], ["Hf", 0.5284, 0.7436, 0.7982], ["B", 0.8818, 0.291, 0.7213], ["O", 0.0264, 0.5694, 0.3716], ["O", 0.6089, 0.2211, 0.8466], ["O", 0.9935, 0.3987, 0.5149], ["N", 0.4048, 0.925, 0.3736], ["B", 0.2481, 0.1058, 0.7058], ["O", 0.5884, 0.6158, 0.887], ["O", 0.5896, 0.7147, 0.6388], ["O", 0.0059, 0.0086, 0.3127], ["O", 0.1788, 0.7677, 0.0917], ["B", 0.4637, 0.855, 0.0579], ["Hf", 0.3114, 0.0639, 0.4582], ["O", 0.5158, 0.7493, 0.3986], ["O", 0.4633, 0.3953, 0.1541], ["O", 0.9343, 0.3818, 0.9406], ["B", 0.2742, 0.6955, 0.7264], ["B", 0.294, 0.4498, 0.4336], ["B", 0.4271, 0.9553, 0.2572], ["B", 0.0639, 0.1029, 0.3445], ["O", 0.0425, 0.5246, 0.8619], ["B", 0.4874, 0.4612, 0.0623], ["O", 0.9617, 0.3836, 0.7331], ["O", 0.1768, 0.0993, 0.3711], ["O", 0.6572, 0.1291, 0.5876], ["O", 0.8191, 0.2507, 0.0306], ["O", 0.1342, 0.1151, 0.7388], ["O", 0.8265, 0.5593, 0.2078], ["O", 0.4581, 0.4216, 0.7213], ["O", 0.1926, 0.389, 0.4363], ["O", 0.13, 0.4589, 0.6267], ["B", 0.638, 0.5783, 0.9833], ["O", 0.8472, 0.0874, 0.1331], ["B", 0.1116, 0.4099, 0.5152], ["B", 0.9042, 0.9505, 0.8378], ["B", 0.1711, 0.1516, 0.9943], ["O", 0.8637, 0.8956, 0.7364], ["O", 0.4441, 0.887, 0.7709], ["O", 0.247, 0.3763, 0.8275], ["O", 0.3171, 0.0418, 0.7754], ["B", 0.6605, 0.4354, 0.4841], ["O", 0.3844, 0.2663, 0.2791], ["O", 0.7323, 0.6266, 0.0365], ["O", 0.8743, 0.3357, 0.299], ["O", 0.3991, 0.5004, 0.9961], ["O", 0.6996, 0.8151, 0.8174], ["O", 0.0121, 0.2052, 0.3458], ["B", 0.7436, 0.6193, 0.1571], ["O", 0.0122, 0.692, 0.7687], ["N", 0.389, 0.652, 0.7059], ["O", 0.6527, 0.3636, 0.7075], ["B", 0.3998, 0.3749, 0.2498], ["B", 0.2823, 0.0559, 0.1494], ["O", 0.8733, 0.9227, 0.9423], ["O", 0.5766, 0.4801, 0.5662], ["B", 0.079, 0.778, 0.1539], ["O", 0.2413, 0.1437, 0.0886], ["O", 0.2843, 0.5685, 0.1492], ["N", 0.3467, 0.4637, 0.3191], ["O", 0.2342, 0.9522, 0.1342], ["Hf", 0.8782, 0.4892, 0.3486], ["B", 0.5574, 0.4184, 0.6693], ["B", 0.7665, 0.9428, 0.4247], ["O", 0.9604, 0.0472, 0.8025], ["B", 0.2555, 0.851, 0.0813], ["B", 0.0752, 0.0768, 0.8286], ["B", 0.849, 0.3015, 0.9341], ["B", 0.9793, 0.4337, 0.8499], ["O", 0.6598, 0.9805, 0.3908], ["O", 0.5976, 0.485, 0.0404], ["N", 0.8032, 0.2797, 0.8164], ["Hf", 0.8049, 0.0694, 0.6624], ["B", 0.2841, 0.5521, 0.2647], ["O", 0.7023, 0.0461, 0.8015], ["O", 0.8107, 0.8674, 0.3436], ["B", 0.2969, 0.4985, 0.0548], ["O", 0.7423, 0.5058, 0.4508], ["N", 0.2094, 0.6217, 0.795], ["O", 0.6681, 0.6793, 0.2244], ["O", 0.5473, 0.8384, 0.9745], ["O", 0.2819, 0.1522, 0.6071], ["B", 0.091, 0.6165, 0.8088], ["Hf", 0.6488, 0.1688, 0.4006], ["O", 0.8173, 0.9714, 0.5266], ["O", 0.2173, 0.6187, 0.336], ["O", 0.8229, 0.7043, 0.6959], ["B", 0.6806, 0.2894, 0.7904], ["O", 0.6444, 0.3293, 0.4476], ["O", 0.3617, 0.7775, 0.5137], ["B", 0.6625, 0.1247, 0.8833], ["Hf", 0.6318, 0.8312, 0.272], ["Hf", 0.477, 0.6386, 0.5492], ["O", 0.3543, 0.8313, 0.0204], ["N", 0.3791, 0.0679, 0.227], ["O", 0.2491, 0.9389, 0.5489], ["O", 0.9952, 0.846, 0.1195], ["O", 0.9358, 0.5547, 0.6345], ["O", 0.113, 0.0636, 0.9402]]}, "run_times": ["r²SCAN and HSE06 on the channel in our DFT code, 2 runs (3 to 12 atoms): 24 to 45 s each on 16 vCPUs (AMD EPYC, Intel Xeon).", "melt, quench and vibrations of the glass with PET-MAD, 6 runs (126 atoms): 2,631 to 3,437 s each on 4 vCPUs (AMD EPYC).", "r²SCAN relaxation of the glass in our DFT code, 6 runs (126 atoms): 269 to 983 s each on 16 vCPUs (AMD EPYC, Intel Xeon).", "levels of the glass in our DFT code, once with HSE06 and twice with dielectric-dependent PBE0, 6 runs (126 atoms): 377 to 813 s each on 16 vCPUs (AMD EPYC, Intel Xeon).", "melt and quench of the film with PET-MAD, 16 runs (163 atoms): 1,675 to 3,183 s each on 4 vCPUs (AMD EPYC, Intel Xeon).", "relaxation of the sheet on the film with PET-MAD and D3, 16 runs (199 atoms): 659 to 969 s each on 4 vCPUs (AMD EPYC).", "r²SCAN+rVV10 relaxation of the stack in our DFT code, 15 runs (199 atoms): 101 to 188 s each on 16 vCPUs (AMD EPYC).", "r²SCAN+rVV10 relaxation of the stack in our DFT code, with no result as it stopped with an error, 2 runs: 272 to 285 s each on 16 vCPUs (AMD EPYC)."]}